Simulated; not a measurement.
{"formula": "FeS2", "space_group": "Pnnm", "property": "band gap", "method": {"name": "HSE06, without phonons or spin–orbit coupling, but for the values that name the coupling", "program": "dft", "known_error": "In our tests on eight compounds of Cr, Fe, Co or Ni without moments, HSE06's gap was always wider than the measured one, by 0.5 to 2.3 eV, about as much as it lay above plain r²SCAN's."}, "notes": ["If this gap lies between the filled and the empty d levels of Fe, HSE06 may overstate it, since in pyrite it sets such levels over 1 eV farther apart than GW does (Zhang and Jiang, 2021, Front. Chem. 9, 747972).", "HSE06's band edges were sought on its k-mesh, at points where the ground state's bands lie at or near their edges, and where its own levels pointed to a narrower gap. So a place that symmetry doesn't fix is usually taken from those bands, and is only rough.", "Coordinates of k are in the reciprocal axes of the conventional cell."], "structure": {"cell": {"a": 4.431, "b": 5.4, "c": 3.379}, "sites": [["Fe", "2a", 0, 0, 0], ["S", "4g", 0.201, 0.3778, 0]], "relaxed_in": "r²SCAN", "starting_structure": "a measured one from the Crystallography Open Database"}, "values": {"band_gap_eV": 2.24, "gap_type": "indirect", "valence_top_at": "near k = (0.4, 0, 0)", "conduction_bottom_at": "near k = (0, 0.29, 0)", "least_direct_gap_eV": 2.91, "least_direct_gap_at": "Γ", "band_gap_with_spin_orbit_eV": 2.22}, "ground_state": {"method": "r²SCAN", "program": "dft", "energy_above_hull_meV_per_atom": 0, "band_gap_eV": 1.34, "magnetic_order": "none"}, "notes_on_the_results": {"notes": ["The gap with spin–orbit coupling is HSE06's, less the 0.02 eV that the coupling takes from the gap in r²SCAN on this structure."]}, "run_times": {"this_property": ["HSE06 single point with band energies (6 atoms, 250 k-points, bands at 10 k-points): 3.0 min on 16 vCPUs (Intel Xeon).", "r²SCAN+SOC single point with band energies (6 atoms, 120 k-points, with a search for the band edges): 20 s on 16 vCPUs (AMD EPYC).", "Together these used 53 vCPU-minutes.", "Of these, the runs added for a study of the band edges with spin–orbit coupling used 5.3 vCPU-minutes."]}}